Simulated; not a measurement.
{"material": "RuGa on 6H-SiC(000-1)", "family": "contacts to silicon carbide", "design": {"semiconductor": "6H-SiC", "face": "(000-1)", "contact": "RuGa"}, "name": "RuGa on 6H-SiC(000-1)", "semiconductor": "6H-SiC", "semiconductor_face": "(000-1)", "contact": "RuGa", "contact_structure": "relaxed from COD 1523920", "contact_space_group": "Pm-3m", "spin": "none, so any magnetic order is left out", "terminating_element": null, "segregated_element": null, "method": "Periodic cells of alternating semiconductor and contact, each with two interfaces and its own orientation of the contact, which takes the strain. The learned potential PET-MAD chose each cell's endings and arrangement. Our DFT code then relaxed all but the semiconductor's middle in r²SCAN (PAW, 480 eV). A barrier joins r²SCAN's Fermi level to the bulk's HSE06 band edges through the electrostatic potential in that middle, with spin–orbit coupling in the valence edge. It is the named face's, and the interface energy is the mean of that face's and the opposite one's. The interface energy is against the bulk semiconductor and the strained contact, whose strain energy is the learned potential's, at the chemical potentials given, which are in the middle of any range that is left free, and against the pure element for any added atoms. That with no reservoir has each cell at the potentials that favour it least, of those that the two crystals allow. A relaxation has settled once its forces are under 0.12 eV/Å and the next step promises under 0.03 eV, or once they are under 0.35 eV/Å and two steps have gained under 0.03 eV.", "check_against_measurements": {"summary": "This method failed its comparison with measurements on such contacts. Against 8 published barriers of cleanly laid or reacted contacts on bare 6H-SiC, it was 0.39 eV off (root mean square), and 0.18 eV too high on average. Seven more, on oxygen-covered 3C-SiC, were 0.71 eV too low. Over all 15, the difference between two contacts was 0.51 eV off, which is worse than the 0.41 eV of predicting none, and had the right sign in only 12 of 23 pairs that differ by 0.2 eV or more. Most compounds, and interface energies, are unchecked. The calculated gaps are 0.11 to 0.14 eV under the measured ones in Hara's thesis (Kyoto University). So these values are this method's, and aren't known to be a real contact's.", "properties": {}}, "notes": ["with one cell, the barrier is that of the arrangement found, and another search could give a different one", "on this polar face the barrier is rough, as the potential's slope in the semiconductor's middle is followed in a straight line to the face", "every interface is clean and at 0 K; the search lets the outer 3 to 4 Å of each crystal mix, which for a reactive metal can take up most or all of the contact, as that may be only 11 Å thick", "the search is short and can miss the lowest arrangement, and the barriers have no image lowering or band bending", "the k-mesh is shifted to leave out the zone's centre, so states at a band's very edge aren't sampled; a negative barrier means that the Fermi level lies in the band, and its size is rough", "VASP supplied the band edges' small steps from the k-mesh to the true extrema, and the spin–orbit shift", "the search could add or remove outer atoms, so the element that meets the contact needn't be the one that usually ends this face"], "electron_barrier_eV": 1.66, "hole_barrier_eV": 1.25, "hse06_band_gap_eV": 2.91, "interface_energy_J_per_m2": 1.52, "interface_energy_with_no_reservoir_J_per_m2": 1.9, "values_are": "means over the cells", "cells_without_a_result": 0, "barrier_standard_error_eV": 0.27, "barrier_standard_error_is": "from the 0.27 eV by which such a contact's cells usually scatter", "chemical_potentials_against_the_elements_eV": {"Si": -0.36, "C": -0.36, "Ru": -0.32, "Ga": -0.32}, "cells": [{"contact_face": "(111)", "contact_strains_percent": [-4.0, -4.0], "area_angstrom2": 57.4, "formula": "C56Ga28Ru26Si62", "electron_barrier_eV": 1.66, "hole_barrier_eV": 1.25, "interface_energy_J_per_m2": 1.52, "rough_electron_barrier_at_the_opposite_face_eV": 1.56, "k_mesh": [4, 4, 1], "largest_force_eV_per_angstrom": 0.099, "relaxation_settled": true, "thickest_mixed_layer_angstrom": 0.0, "contact_atoms": 54, "contact_atoms_over_3.6_angstrom_from_the_semiconductors": 35, "structure_from_the_learned_potential": {"lattice_angstrom": [[6.153, 5.329, 0.0], [-7.692, 2.664, 0.0], [4.613, -0.003, 34.838]], "species": ["Ru", "Ru", "Ru", "Ru", "Ga", "Ga", "Ga", "Ga", "Ru", "Ru", "Ru", "Ga", "Ga", "Ga", "Ga", "Si", "Si", "Si", "Si", "Si", "Si", "Si", "Si", "C", "C", "C", "C", "C", "C", "C", "Si", "Si", "Si", "Si", "Si", "Si", "Si", "C", "C", "C", "C", "C", "C", "C", "Si", "Si", "Si", "Si", "Si", "Si", "Si", "C", "C", "C", "C", "C", "C", "C", "Si", "Si", "Si", "Si", "Si", "Si", "Si", "C", "C", "C", "C", "C", "C", "C", "Si", "Si", "Si", "Si", "Si", "Si", "Si", "C", "C", "C", "C", "C", "C", "C", "Si", "Si", "Si", "Si", "Si", "Si", "Si", "C", "C", "C", "C", "C", "C", "C", "Si", "Si", "Si", "Si", "Si", "Si", "Si", "C", "C", "C", "C", "C", "C", "C", "Si", "Si", "Si", "Si", "Si", "Si", "Si", "C", "C", "C", "C", "C", "C", "C", "Si", "Si", "Si", "Si", "Si", "Ru", "Ru", "Ru", "Ga", "Ga", "Ga", "Ga", "Ru", "Ru", "Ru", "Ru", "Ga", "Ga", "Ga", "Ga", "Ru", "Ru", "Ru", "Ru", "Ga", "Ga", "Ga", "Ga", "Ru", "Ru", "Ru", "Ru", "Ga", "Ga", "Ga", "Ga", "Ru", "Ru", "Ru", "Ru", "Ga", "Ga", "Ga", "Ga"], "cartesian_positions_angstrom": [[-4.619, 2.664, -15.254], [2.24, 4.003, -15.188], [-1.515, 5.269, -15.191], [-0.73, 1.384, -15.187], [4.613, 4.441, -14.693], [-2.337, 3.119, -14.342], [0.787, 5.788, -14.338], [1.541, 1.75, -14.338], [-3.958, 4.973, -13.187], [3.206, 6.273, -13.184], [-0.788, 7.407, -13.184], [-4.619, 2.667, -12.695], [-1.42, 5.047, -12.659], [-0.591, 1.578, -12.657], [2.006, 4.034, -12.658], [4.616, 4.44, -12.335], [-0.088, 7.144, -10.582], [-3.065, 1.684, -10.584], [-4.538, 4.499, -10.583], [-0.01, 1.805, -10.341], [-1.508, 4.439, -10.34], [1.521, 4.419, -10.339], [4.616, 4.443, -10.128], [-6.12, 3.59, -9.864], [1.492, 6.23, -9.866], [-3.062, 3.51, -9.866], [0.0, 3.554, -9.697], [-1.513, 6.213, -9.693], [-1.546, 0.916, -9.695], [3.058, 3.536, -9.694], [-6.14, 3.559, -7.938], [1.528, 6.228, -7.939], [-3.079, 3.542, -7.939], [-1.515, 6.216, -7.836], [-1.547, 0.911, -7.837], [3.063, 3.536, -7.836], [0.0, 3.554, -7.831], [-4.614, 2.666, -7.29], [0.013, 0.014, -7.254], [3.06, 5.335, -7.255], [-3.072, 5.314, -7.254], [1.531, 2.647, -7.233], [-1.551, 2.682, -7.233], [0.021, 5.333, -7.232], [-4.614, 2.666, -5.376], [-3.074, 5.322, -5.357], [-1.545, 2.672, -5.346], [0.012, 5.334, -5.346], [0.007, 0.006, -5.357], [1.538, 2.655, -5.346], [3.07, 5.332, -5.358], [-6.148, 3.548, -4.718], [3.078, 3.552, -4.724], [-3.083, 3.552, -4.718], [-1.537, 6.218, -4.724], [-1.539, 0.889, -4.724], [0.001, 3.553, -4.717], [1.542, 6.225, -4.718], [-6.153, 3.553, -2.831], [3.077, 3.553, -2.831], [-3.077, 3.553, -2.831], [-1.538, 6.217, -2.831], [-1.538, 0.888, -2.831], [0.0, 3.553, -2.831], [1.538, 6.217, -2.831], [0.0, 1.776, -2.204], [1.538, 4.441, -2.204], [-4.615, 4.441, -2.204], [4.615, 4.441, -2.204], [-3.077, 1.776, -2.204], [-1.538, 4.441, -2.204], [0.0, 7.105, -2.204], [0.0, 1.776, -0.317], [1.538, 4.441, -0.317], [-4.615, 4.441, -0.317], [4.615, 4.441, -0.317], [-3.077, 1.776, -0.317], [-1.538, 4.441, -0.317], [0.0, 7.105, -0.317], [-4.615, 2.664, 0.307], [-3.077, 5.329, 0.307], [-1.538, 2.664, 0.307], [0.0, 5.329, 0.307], [0.0, 0.0, 0.307], [1.538, 2.664, 0.307], [3.077, 5.329, 0.307], [-4.615, 2.664, 2.2], [-3.077, 5.329, 2.2], [-1.538, 2.664, 2.2], [0.0, 5.329, 2.2], [0.0, 0.0, 2.2], [1.538, 2.664, 2.2], [3.077, 5.329, 2.2], [0.0, 1.776, 2.831], [1.538, 4.441, 2.831], [-4.615, 4.441, 2.831], [4.615, 4.441, 2.831], [-3.077, 1.776, 2.831], [-1.538, 4.441, 2.831], [0.0, 7.105, 2.831], [0.017, 1.787, 4.717], [1.532, 4.43, 4.716], [-4.613, 4.418, 4.717], [4.625, 4.437, 4.716], [-3.081, 1.783, 4.716], [-1.539, 4.439, 4.758], [-0.019, 7.113, 4.717], [-6.154, 3.551, 5.384], [3.084, 3.521, 5.29], [-3.086, 3.55, 5.398], [-1.533, 6.223, 5.398], [-1.517, 0.906, 5.289], [0.003, 3.543, 5.398], [1.509, 6.222, 5.289], [-1.538, 0.946, 7.154], [1.483, 6.184, 7.153], [3.129, 3.517, 7.155], [-6.153, 3.549, 7.307], [0.009, 3.529, 7.333], [-1.525, 6.232, 7.332], [-3.098, 3.552, 7.333], [3.076, 5.325, 7.515], [-4.654, 2.607, 7.898], [1.604, 2.654, 7.899], [-0.027, 0.058, 7.9], [-1.576, 2.662, 7.942], [0.016, 5.292, 7.942], [-3.056, 5.357, 7.944], [3.074, 5.328, 9.306], [-4.489, 1.98, 9.684], [2.064, 3.112, 9.685], [-0.653, 0.232, 9.686], [-1.54, 4.442, 9.793], [0.764, 5.092, 10.149], [-3.259, 6.11, 10.151], [-2.128, 2.115, 10.152], [0.006, 2.656, 11.339], [-3.857, 3.994, 11.342], [-0.764, 6.673, 11.343], [3.078, 5.326, 11.711], [-4.615, 1.848, 12.084], [-0.704, 0.41, 12.081], [2.243, 3.069, 12.083], [-1.538, 4.439, 12.151], [-3.079, 6.208, 13.179], [0.762, 4.886, 13.194], [-2.301, 2.221, 13.196], [-6.154, 3.551, 13.227], [-0.768, 6.652, 14.019], [3.078, 5.322, 14.125], [-3.845, 4.009, 14.02], [-0.01, 2.658, 14.026], [-4.627, 1.789, 14.988], [-0.753, 0.446, 15.024], [-1.537, 4.435, 15.017], [2.293, 3.088, 15.024], [-3.078, 6.215, 15.882], [0.77, 4.883, 15.899], [-6.154, 3.546, 15.915], [-2.316, 2.218, 15.899], [-0.787, 6.652, 16.798], [3.083, 5.313, 16.837], [-3.84, 4.008, 16.798], [-0.006, 2.664, 16.8], [2.297, 3.094, 17.764], [-1.534, 4.436, 17.757], [-0.769, 0.451, 17.764], [-4.622, 1.776, 17.696], [-3.08, 6.214, 18.572], [0.761, 4.882, 18.641], [-6.154, 3.55, 18.653], [-2.312, 2.215, 18.64]]}, "structure_relaxed_in_r2scan": {"lattice_angstrom": [[6.153, 5.329, 0.0], [-7.692, 2.664, 0.0], [4.636, -0.006, 34.877]], "species": ["Ru", "Ru", "Ru", "Ru", "Ga", "Ga", "Ga", "Ga", "Ru", "Ru", "Ru", "Ga", "Ga", "Ga", "Ga", "Si", "Si", "Si", "Si", "Si", "Si", "Si", "Si", "C", "C", "C", "C", "C", "C", "C", "Si", "Si", "Si", "Si", "Si", "Si", "Si", "C", "C", "C", "C", "C", "C", "C", "Si", "Si", "Si", "Si", "Si", "Si", "Si", "C", "C", "C", "C", "C", "C", "C", "Si", "Si", "Si", "Si", "Si", "Si", "Si", "C", "C", "C", "C", "C", "C", "C", "Si", "Si", "Si", "Si", "Si", "Si", "Si", "C", "C", "C", "C", "C", "C", "C", "Si", "Si", "Si", "Si", "Si", "Si", "Si", "C", "C", "C", "C", "C", "C", "C", "Si", "Si", "Si", "Si", "Si", "Si", "Si", "C", "C", "C", "C", "C", "C", "C", "Si", "Si", "Si", "Si", "Si", "Si", "Si", "C", "C", "C", "C", "C", "C", "C", "Si", "Si", "Si", "Si", "Si", "Ru", "Ru", "Ru", "Ga", "Ga", "Ga", "Ga", "Ru", "Ru", "Ru", "Ru", "Ga", "Ga", "Ga", "Ga", "Ru", "Ru", "Ru", "Ru", "Ga", "Ga", "Ga", "Ga", "Ru", "Ru", "Ru", "Ru", "Ga", "Ga", "Ga", "Ga", "Ru", "Ru", "Ru", "Ru", "Ga", "Ga", "Ga", "Ga"], "cartesian_positions_angstrom": [[-4.628, 2.667, -15.232], [2.24, 4.008, -15.208], [-1.521, 5.285, -15.189], [-0.729, 1.386, -15.174], [4.612, 4.45, -14.723], [-2.325, 3.121, -14.36], [0.787, 5.783, -14.349], [1.54, 1.763, -14.333], [-3.925, 4.973, -13.224], [3.198, 6.254, -13.213], [-0.787, 7.426, -13.201], [-4.612, 2.665, -12.654], [-1.392, 5.045, -12.668], [-0.599, 1.613, -12.662], [1.988, 4.008, -12.68], [4.627, 4.447, -12.364], [-0.074, 7.139, -10.548], [-3.066, 1.696, -10.544], [-4.55, 4.486, -10.541], [-0.014, 1.796, -10.342], [-1.515, 4.439, -10.343], [1.527, 4.422, -10.344], [4.615, 4.441, -10.141], [-6.127, 3.583, -9.846], [1.498, 6.226, -9.851], [-3.063, 3.512, -9.848], [0.002, 3.554, -9.716], [-1.519, 6.211, -9.7], [-1.544, 0.907, -9.696], [3.062, 3.538, -9.702], [-6.141, 3.559, -7.917], [1.526, 6.224, -7.918], [-3.077, 3.538, -7.917], [-1.519, 6.214, -7.833], [-1.545, 0.906, -7.831], [3.064, 3.538, -7.833], [0.001, 3.553, -7.832], [-4.615, 2.664, -7.279], [0.01, 0.009, -7.251], [3.063, 5.333, -7.252], [-3.073, 5.315, -7.253], [1.532, 2.651, -7.231], [-1.546, 2.677, -7.231], [0.015, 5.33, -7.23], [-4.615, 2.664, -5.366], [-3.076, 5.321, -5.353], [-1.544, 2.671, -5.342], [0.008, 5.331, -5.342], [0.006, 0.004, -5.352], [1.536, 2.656, -5.343], [3.069, 5.332, -5.353], [-6.15, 3.548, -4.719], [3.077, 3.552, -4.724], [-3.082, 3.551, -4.719], [-1.538, 6.217, -4.724], [-1.539, 0.888, -4.724], [0.0, 3.552, -4.715], [1.54, 6.222, -4.718], [-6.153, 3.553, -2.831], [3.077, 3.553, -2.831], [-3.077, 3.553, -2.831], [-1.538, 6.217, -2.831], [-1.538, 0.888, -2.831], [0.0, 3.553, -2.831], [1.538, 6.217, -2.831], [0.0, 1.776, -2.204], [1.538, 4.441, -2.204], [-4.615, 4.441, -2.204], [4.615, 4.441, -2.204], [-3.077, 1.776, -2.204], [-1.538, 4.441, -2.204], [0.0, 7.105, -2.204], [0.0, 1.776, -0.317], [1.538, 4.441, -0.317], [-4.615, 4.441, -0.317], [4.615, 4.441, -0.317], [-3.077, 1.776, -0.317], [-1.538, 4.441, -0.317], [0.0, 7.105, -0.317], [-4.615, 2.664, 0.307], [-3.077, 5.329, 0.307], [-1.538, 2.664, 0.307], [0.0, 5.329, 0.307], [0.0, 0.0, 0.307], [1.538, 2.664, 0.307], [3.077, 5.329, 0.307], [-4.615, 2.664, 2.2], [-3.077, 5.329, 2.2], [-1.538, 2.664, 2.2], [0.0, 5.329, 2.2], [0.0, 0.0, 2.2], [1.538, 2.664, 2.2], [3.077, 5.329, 2.2], [0.0, 1.776, 2.831], [1.538, 4.441, 2.831], [-4.615, 4.441, 2.831], [4.615, 4.441, 2.831], [-3.077, 1.776, 2.831], [-1.538, 4.441, 2.831], [0.0, 7.105, 2.831], [0.016, 1.784, 4.713], [1.531, 4.432, 4.714], [-4.617, 4.422, 4.713], [4.625, 4.438, 4.714], [-3.079, 1.786, 4.714], [-1.539, 4.44, 4.752], [-0.015, 7.116, 4.713], [-6.154, 3.553, 5.38], [3.083, 3.525, 5.293], [-3.088, 3.555, 5.387], [-1.531, 6.224, 5.388], [-1.519, 0.906, 5.292], [0.002, 3.541, 5.388], [1.513, 6.225, 5.291], [-1.535, 0.941, 7.151], [1.49, 6.192, 7.149], [3.122, 3.52, 7.152], [-6.155, 3.552, 7.298], [0.005, 3.53, 7.313], [-1.522, 6.234, 7.313], [-3.101, 3.556, 7.312], [3.076, 5.327, 7.521], [-4.654, 2.613, 7.901], [1.599, 2.657, 7.901], [-0.026, 0.056, 7.903], [-1.582, 2.663, 7.921], [0.021, 5.293, 7.918], [-3.054, 5.361, 7.924], [3.073, 5.327, 9.299], [-4.495, 1.991, 9.686], [2.047, 3.11, 9.688], [-0.64, 0.227, 9.691], [-1.554, 4.44, 9.747], [0.76, 5.095, 10.159], [-3.272, 6.12, 10.176], [-2.138, 2.104, 10.172], [0.014, 2.644, 11.332], [-3.864, 3.982, 11.345], [-0.783, 6.683, 11.344], [3.067, 5.326, 11.714], [-4.63, 1.834, 12.087], [-0.73, 0.414, 12.09], [2.242, 3.071, 12.079], [-1.539, 4.431, 12.098], [-3.086, 6.21, 13.158], [0.761, 4.876, 13.2], [-2.32, 2.221, 13.186], [-6.162, 3.545, 13.232], [-0.78, 6.636, 13.993], [3.081, 5.318, 14.148], [-3.838, 4.021, 14.002], [-0.026, 2.653, 13.996], [-4.626, 1.794, 14.98], [-0.744, 0.443, 15.034], [-1.532, 4.432, 15.045], [2.281, 3.086, 15.038], [-3.081, 6.216, 15.888], [0.778, 4.886, 15.91], [-6.143, 3.54, 15.919], [-2.308, 2.213, 15.904], [-0.788, 6.652, 16.808], [3.092, 5.306, 16.869], [-3.818, 4.013, 16.818], [-0.002, 2.668, 16.81], [2.303, 3.08, 17.826], [-1.507, 4.446, 17.833], [-0.756, 0.46, 17.809], [-4.612, 1.782, 17.69], [-3.069, 6.219, 18.574], [0.793, 4.885, 18.669], [-6.136, 3.544, 18.678], [-2.3, 2.218, 18.652]]}}], "notes_on_the_results": {"notes": ["the search could add or remove atoms at the chemical potentials given, as if from a reservoir, and the interface energy includes what that gained; had the two crystals been their only source, with pure elements left over, the same cells would give 1.90 J/m², or less if those elements reacted in turn"]}, "run_times": ["structure search with the learned potential PET-MAD (172 atoms): 1,108 s on 16 vCPUs (AMD EPYC).", "r²SCAN relaxation in our DFT code (172 atoms): 87 s on 16 vCPUs (AMD EPYC).", "r²SCAN single point in our DFT code (172 atoms): 573 s on 16 vCPUs (AMD EPYC)."]}